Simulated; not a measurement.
{"material": "P-3m1 Ta₂C(01-11) on Pnma PtGe(001)", "family": "joints between two conductors", "design": {"substrate": "PtGe", "film": "Ta2C", "fit": 1}, "method": "One abrupt interface between two stoichiometric slabs in vacuum, at 0 K, with the film strained to the substrate. Indices are on the axes of each space group's standard setting. Each crystal was relaxed beforehand in r²SCAN+rVV10 in VASP. The learned potential PET-MAD ranked its faces and endings, and with D3 chose the arrangement, and but for magnetic metals and some other magnets set the film's thinning and inner displacements and each slab's far face, which DFT holds as they are. r²SCAN+rVV10 in our DFT code (PAW, 480 eV, dipole correction) relaxed up to 6 Å on each side of the interface, and the same atoms of each slab alone, for up to three pairs of endings. The values are those of the pair with the highest work of separation less the cost of its two cuts, which is the potential's less what the bare slabs gain in DFT.", "check_against_measurements": {"summary": "The works were compared with published values for 30 pairs. The 6 pairs of solid elements, whose values rest on estimated surface energies, were 0.27 J/m² off (root mean square), but the 24 of a metal on a carbide, nitride or boride, mostly measured as liquid drops and then raised by 28% (the median by which the solid metals' calculated surface energies exceed their liquids' measured surface tensions), were 1.3 J/m² too high on average, and their differences hardly beat predicting none (1.15 against 1.26 J/m²). The work functions of 41 faces, nearly all of elements, were 0.31 eV off, and 0.11 eV too low on average. Works between other compounds, and the distance, are unchecked. About a fifth of the library was added after this comparison: most of its magnets, ordered alloys and semimetals, every crystal of over 24 atoms, and those with Pr, Nd or a noble gas.", "properties": {"work of separation": {"bar": "missed, with an error in a change of 1.18 J/m², against a bar of 0.45 and 1.44 for predicting no change", "least_change_taken_as_resolved": "1.45 J/m²"}, "contact potential": {"bar": "missed, with an error in a change of 0.41 eV, against a bar of 0.30 and 0.82 for predicting no change", "least_change_taken_as_resolved": "0.45 eV"}}}, "warnings": ["Nothing tests how far the two crystals would react in time, or whether this interface could be grown. Other faces, endings or oxygen contents can give very different values."], "substrate": {"formula": "PtGe", "space_group": "Pnma", "lattice_lengths_A": [5.757, 3.713, 6.092], "face": "(001)", "cells_in_the_ending": 1, "outer_planes_before_relaxing": "Ge, Pt at 0.6 Å, Pt at 1.3 Å, Ge at 2.0 Å", "on_the_relaxed_bare_face": "each element's outermost atom lies at a depth of 0.0 Å for Ge and 1.1 Å for Pt", "bare_work_function_eV": 4.8}, "film": {"formula": "Ta2C", "space_group": "P-3m1", "lattice_lengths_A": [3.103, 3.103, 4.935], "face": "(01-11)", "cells_in_the_ending": 1, "outer_planes_before_relaxing": "TaC, Ta at 0.4 Å, TaC at 2.5 Å, Ta at 2.7 Å", "on_the_relaxed_bare_face": "each element's outermost atom lies at a depth of 0.0 Å for C and 0.1 Å for Ta", "note": "The lattice lengths are the unstrained crystal's, and the bare levels the strained film's.", "bare_work_function_eV": 4.56}, "fit": "5 cells of Ta₂C(01-11) on 4 of PtGe(001), with [5-1-4-3] along [1-20], in 85.5 Å² and 139 atoms; the film is strained by +2.5% and −4.3% in the plane and +0.4% along its normal", "values": {"work_of_separation_J_per_m2": 2.93, "shortest_distance_across_A": 2.32, "contact_potential_eV": -0.24}, "standard_errors": {}, "definitions": {"work_of_separation_J_per_m2": "The energy to part the interface into two relaxed slabs, with the film still strained.", "shortest_distance_across_A": "The shortest distance between an atom of the substrate and one of the film.", "contact_potential_eV": "The film's work function less the substrate's, on the bare faces that join."}, "search": ["the learned potential PET-MAD, with D3's dispersion, relaxed 32 placings, and has a work of separation of 3.16 J/m² for this one", "PtGe ends, before relaxing and in one cell of its face, in Ge, Pt at 0.6 Å, Pt at 1.3 Å, Ge at 2.0 Å", "Ta₂C ends, before relaxing and in one cell of its face, in TaC, Ta at 0.4 Å, TaC at 2.5 Å, Ta at 2.7 Å"], "other_endings": [], "bonding": "shortest distance across 2.32 Å (C–Pt, the film's atom first); contacts within 1.17 times their covalent radii and 0.7 Å of both atoms' shortest: C–Pt 1.2 per nm² at 2.32 Å, Ta–Ge 14.0 per nm² at 2.60–2.89 Å, Ta–Pt 12.9 per nm² at 2.94–3.23 Å", "structure": {"cell_A": [[7.426, 5.757, 0.0], [-7.426, 5.757, 0.0], [0.0, 0.0, 35.84]], "symbols": "Ge Pt Pt Ge Ge Pt Pt Ge Ge Pt Pt Ge Ge Pt Pt Ge Ge Pt Pt Ge Ge Pt Pt Ge Ge Pt Pt Ge Ge Pt Pt Ge Ge Pt Pt Ge Ge Pt Pt Ge Ge Pt Pt Ge Ge Pt Pt Ge Ge Pt Pt Ge Ge Pt Pt Ge Ge Pt Pt Ge Ge Pt Pt Ge Ta C Ta Ta C Ta Ta C Ta Ta C Ta Ta C Ta Ta C Ta Ta C Ta Ta C Ta Ta C Ta Ta C Ta Ta C Ta Ta C Ta Ta C Ta Ta C Ta Ta C Ta Ta C Ta Ta C Ta Ta C Ta Ta C Ta Ta C Ta Ta C Ta Ta C Ta Ta C Ta Ta C Ta Ta C Ta", "substrate_atoms": 64, "positions_from_the_learned_potential_A": [[4.64, 4.03, 6.73], [-0.93, 5.7, 7.47], [-0.93, 8.64, 7.99], [-2.79, 6.91, 8.58], [-0.93, 10.41, 9.74], [-2.79, 8.66, 10.39], [4.64, 5.78, 11.04], [-0.93, 7.57, 11.69], [4.6, 3.98, 12.76], [-0.91, 5.75, 13.43], [-0.99, 8.66, 14.03], [-2.75, 6.87, 14.79], [-1.1, 10.44, 15.82], [-2.91, 8.73, 16.52], [4.38, 5.79, 17.16], [-0.82, 7.76, 17.51], [0.93, 4.03, 6.73], [-4.64, 5.7, 7.47], [2.78, 2.88, 7.99], [0.93, 1.16, 8.58], [2.78, 4.65, 9.74], [0.93, 2.9, 10.39], [0.93, 5.78, 11.04], [-4.64, 7.57, 11.69], [0.93, 3.98, 12.76], [-4.57, 5.76, 13.42], [2.76, 2.86, 14.1], [0.93, 1.1, 14.64], [2.66, 4.65, 15.81], [0.92, 2.89, 16.52], [0.9, 5.64, 17.31], [-4.66, 7.21, 17.58], [0.93, 9.79, 6.73], [2.78, 5.7, 7.47], [2.78, 8.64, 7.99], [0.93, 6.91, 8.58], [-4.64, 4.65, 9.74], [0.93, 8.66, 10.39], [-6.5, 5.78, 11.04], [2.78, 7.57, 11.69], [0.93, 9.75, 12.8], [2.76, 5.75, 13.43], [2.86, 8.65, 14.03], [0.93, 6.77, 14.8], [-4.47, 4.69, 15.81], [0.94, 8.76, 16.17], [-6.5, 5.72, 16.84], [2.7, 7.76, 17.51], [-2.78, 4.03, 6.73], [6.49, 5.7, 7.47], [-0.93, 2.88, 7.99], [4.64, 6.91, 8.58], [-0.93, 4.65, 9.74], [-2.79, 2.9, 10.39], [-2.79, 5.78, 11.04], [-0.93, 1.81, 11.69], [-2.74, 3.98, 12.76], [6.42, 5.76, 13.42], [-0.9, 2.85, 14.09], [4.6, 6.86, 14.8], [-0.83, 4.65, 15.79], [-2.65, 2.98, 16.51], [-2.55, 5.8, 17.15], [-0.92, 1.44, 17.58], [-5.02, 6.12, 29.05], [2.41, 4.63, 29.11], [0.92, 3.11, 28.81], [2.41, 4.79, 26.78], [0.92, 3.23, 26.68], [-5.02, 7.41, 26.5], [0.92, 3.47, 24.48], [2.4, 1.9, 24.29], [-6.5, 6.08, 24.11], [2.4, 2.13, 22.08], [-6.51, 6.31, 21.89], [0.92, 4.73, 21.76], [0.92, 0.73, 19.7], [-0.58, 10.69, 19.57], [2.4, 3.48, 19.3], [-2.05, 6.12, 29.05], [5.38, 4.63, 29.11], [3.89, 3.11, 28.81], [5.38, 4.79, 26.78], [3.89, 3.23, 26.68], [-2.05, 7.41, 26.5], [3.89, 3.47, 24.48], [-2.05, 7.65, 24.29], [-3.53, 6.08, 24.11], [-2.05, 7.89, 22.1], [-3.53, 6.3, 21.95], [3.88, 4.73, 21.79], [-3.53, 6.48, 19.83], [-5.0, 4.94, 19.57], [-2.06, 9.24, 19.4], [6.86, 6.12, 29.05], [-0.56, 4.63, 29.11], [-2.05, 3.11, 28.81], [-0.56, 4.79, 26.78], [-2.05, 3.23, 26.68], [-0.56, 1.66, 26.5], [-2.05, 3.47, 24.48], [-0.57, 1.9, 24.29], [5.38, 6.08, 24.11], [-0.56, 2.13, 22.08], [5.38, 6.3, 21.95], [-2.04, 4.73, 21.79], [5.37, 6.48, 19.83], [3.88, 4.97, 19.54], [-0.56, 3.49, 19.28], [0.92, 6.12, 29.05], [0.92, 10.39, 29.11], [-0.56, 8.87, 28.81], [0.92, 10.55, 26.78], [-0.56, 8.98, 26.68], [0.92, 7.41, 26.5], [-0.57, 9.23, 24.48], [0.92, 7.65, 24.29], [-0.56, 6.08, 24.11], [0.92, 7.9, 22.07], [-0.56, 6.31, 21.93], [-0.56, 10.48, 21.77], [-0.58, 6.49, 19.78], [-2.03, 4.97, 19.54], [0.93, 9.29, 19.21], [3.89, 6.12, 29.05], [-3.53, 4.63, 29.11], [2.41, 8.87, 28.81], [-3.53, 4.79, 26.78], [2.41, 8.98, 26.68], [3.89, 7.41, 26.5], [2.4, 9.23, 24.48], [3.89, 7.65, 24.29], [2.41, 6.08, 24.11], [3.89, 7.89, 22.1], [2.4, 6.31, 21.92], [-5.03, 4.73, 21.77], [2.42, 6.49, 19.77], [0.92, 4.98, 19.53], [-3.51, 3.49, 19.41]], "relaxed_positions_A": [[4.64, 4.03, 6.73], [-0.93, 5.7, 7.47], [-0.93, 8.64, 7.99], [-2.79, 6.91, 8.58], [-0.93, 10.41, 9.74], [-2.79, 8.66, 10.39], [4.64, 5.78, 11.04], [-0.93, 7.57, 11.69], [4.61, 3.99, 12.77], [-0.93, 5.79, 13.43], [-0.97, 8.7, 14.06], [-2.76, 6.87, 14.81], [-1.09, 10.43, 15.88], [-2.9, 8.72, 16.51], [4.41, 5.77, 17.17], [-0.86, 7.74, 17.58], [0.93, 4.03, 6.73], [-4.64, 5.7, 7.47], [2.78, 2.88, 7.99], [0.93, 1.16, 8.58], [2.78, 4.65, 9.74], [0.93, 2.9, 10.39], [0.93, 5.78, 11.04], [-4.64, 7.57, 11.69], [0.93, 3.99, 12.76], [-4.61, 5.81, 13.44], [2.75, 2.91, 14.12], [0.93, 1.14, 14.69], [2.65, 4.67, 15.86], [0.93, 2.92, 16.59], [0.92, 5.76, 17.33], [-4.65, 7.22, 17.63], [0.93, 9.79, 6.73], [2.78, 5.7, 7.47], [2.78, 8.64, 7.99], [0.93, 6.91, 8.58], [-4.64, 4.65, 9.74], [0.93, 8.66, 10.39], [-6.5, 5.78, 11.04], [2.78, 7.57, 11.69], [0.93, 9.76, 12.79], [2.78, 5.79, 13.44], [2.83, 8.7, 14.06], [0.93, 6.81, 14.78], [-4.48, 4.67, 15.87], [0.93, 8.74, 16.25], [-6.5, 5.7, 16.86], [2.72, 7.74, 17.58], [-2.78, 4.03, 6.73], [6.49, 5.7, 7.47], [-0.93, 2.88, 7.99], [4.64, 6.91, 8.58], [-0.93, 4.65, 9.74], [-2.79, 2.9, 10.39], [-2.79, 5.78, 11.04], [-0.93, 1.81, 11.69], [-2.75, 3.99, 12.76], [6.46, 5.81, 13.44], [-0.9, 2.91, 14.13], [4.62, 6.87, 14.81], [-0.8, 4.67, 15.86], [-2.66, 2.97, 16.51], [-2.56, 5.77, 17.17], [-0.92, 1.45, 17.63], [-5.01, 6.14, 29.07], [2.41, 4.65, 29.12], [0.92, 3.13, 28.83], [2.41, 4.81, 26.8], [0.92, 3.25, 26.7], [-5.02, 7.43, 26.52], [0.92, 3.49, 24.5], [2.41, 1.91, 24.31], [-6.5, 6.09, 24.13], [2.4, 2.14, 22.11], [-6.5, 6.32, 21.91], [0.92, 4.73, 21.79], [0.92, 0.71, 19.72], [-0.58, 10.67, 19.59], [2.41, 3.49, 19.31], [-2.04, 6.14, 29.07], [5.38, 4.65, 29.12], [3.89, 3.13, 28.83], [5.38, 4.81, 26.8], [3.89, 3.25, 26.7], [-2.05, 7.43, 26.52], [3.89, 3.49, 24.5], [-2.05, 7.67, 24.31], [-3.53, 6.09, 24.13], [-2.05, 7.89, 22.14], [-3.54, 6.3, 21.98], [3.89, 4.72, 21.82], [-3.55, 6.46, 19.85], [-5.0, 4.92, 19.59], [-2.07, 9.23, 19.42], [6.87, 6.14, 29.07], [-0.56, 4.65, 29.12], [-2.05, 3.13, 28.83], [-0.56, 4.81, 26.8], [-2.05, 3.25, 26.7], [-0.56, 1.67, 26.52], [-2.05, 3.49, 24.5], [-0.56, 1.91, 24.31], [5.38, 6.09, 24.13], [-0.56, 2.14, 22.11], [5.38, 6.3, 21.98], [-2.05, 4.72, 21.82], [5.39, 6.46, 19.85], [3.89, 4.97, 19.56], [-0.56, 3.49, 19.3], [0.93, 6.14, 29.07], [0.93, 10.4, 29.12], [-0.56, 8.88, 28.83], [0.92, 10.57, 26.8], [-0.56, 9.0, 26.7], [0.92, 7.43, 26.52], [-0.56, 9.25, 24.5], [0.92, 7.67, 24.31], [-0.56, 6.09, 24.13], [0.92, 7.91, 22.11], [-0.56, 6.31, 21.96], [-0.55, 10.48, 21.8], [-0.59, 6.46, 19.83], [-2.04, 4.97, 19.56], [0.92, 9.26, 19.23], [3.9, 6.14, 29.07], [-3.53, 4.65, 29.12], [2.41, 8.88, 28.83], [-3.53, 4.81, 26.8], [2.41, 9.0, 26.7], [3.89, 7.43, 26.52], [2.41, 9.25, 24.5], [3.89, 7.67, 24.31], [2.41, 6.09, 24.13], [3.89, 7.89, 22.14], [2.41, 6.31, 21.96], [-5.03, 4.72, 21.8], [2.44, 6.46, 19.83], [0.92, 4.99, 19.52], [-3.51, 3.47, 19.43]], "largest_force_eV_per_A": 0.042}, "run_times": ["structure search with the learned potential PET-MAD and D3 (139 atoms): 174 s on 16 vCPUs (AMD EPYC).", "r²SCAN+rVV10 relaxation of a slab in our DFT code, 3 runs (64 to 139 atoms): 55 to 338 s each on 16 vCPUs (Intel Xeon).", "r²SCAN+rVV10 single point of a slab in our DFT code, 3 runs (64 to 139 atoms): 43 to 284 s each on 16 vCPUs (AMD EPYC)."]}